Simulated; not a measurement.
{"formula": "ScZrZn2", "space_group": "P4/mmm", "property": "plasma frequency and Fermi velocity", "method": {"name": "r²SCAN", "program": "The DFT code and BoltzTraP2 26.3.1", "known_error": "In our tests on 28 metals, its plasma frequencies missed the measured ones by 13% in the median and were mostly too high, most of all in the magnets Fe and FeSn, at 1.7 and 2.6 times the measured."}, "notes": ["BoltzTraP2 interpolated the bands from 256 irreducible k-points. The sums over the Fermi surface are at 300 K, without spin–orbit coupling. The plasma frequency is Drude's, unscreened. All electrons are taken to have one mean free path λ, which isn't calculated. Correlations that make electrons heavier are left out.", "These are the figures of the magnetic order that is given, and can change much with that order."], "caution": "The crystal's structure or ground state is in some doubt; see the notes after the results.", "values": {"plasma_frequency_eV": 3.39, "rms_fermi_velocity_1e5_m_per_s": 3.57, "resistivity_times_mean_free_path_1e-16_ohm_m2": 17.6, "lowest_plasma_frequency_eV": 3.04, "highest_plasma_frequency_eV": 3.55, "resistivity_times_mean_free_path_along_best_axis_1e-16_ohm_m2": 16.6, "resistivity_times_mean_free_path_along_worst_axis_1e-16_ohm_m2": 19.8, "spin_polarisation_of_current_percent": -15}, "structure": {"cell": {"a": 3.295, "c": 6.776}, "sites": [["Sc", "1a", 0, 0, 0], ["Zr", "1b", 0, 0, 0.5], ["Zn", "2h", 0.5, 0.5, 0.243]], "relaxed_in": "r²SCAN", "starting_structure": "a calculated one from the Alexandria database"}, "ground_state": {"method": "r²SCAN", "program": "dft", "energy_above_hull_meV_per_atom": 7, "magnetic_order": "ferromagnetic", "kind_of_order_is_decided_in_this_method": false}, "notes_on_the_results": {"notes": ["The plasma frequency is 3.55 eV in the ab plane and 3.04 along c, with a root mean square of 3.39.", "The resistivity times λ is 16.6 × 10⁻¹⁶ Ω m² in the ab plane and 19.8 along c, with a harmonic mean of 17.6.", "The mean plasma frequency is 2.21 eV for the majority spin and 2.57 eV for the minority spin, which add in squares. In these sums the two spins have 0.18 and 0.45 states per eV and atom, with root-mean-square velocities of 4.34 and 3.20 × 10⁵ m/s. With one relaxation time, the current's spin polarisation is 15%, in favour of the minority spin.", "The remaining notes are on the crystal's structure and ground state.", "The magnetic order is undecided, since the lowest states are too close to rank with confidence. DFT often gives a metal weak moments that the real one lacks, so this one's may not be real."]}, "run_times": {"this_property": ["r²SCAN single point with band energies, 3 runs (4 atoms, 2,744 k-points, spin-polarised): from 10 s (bands at 105 k-points) to 15 s (bands at 320 k-points) on 16 vCPUs (AMD EPYC), summing to 37 s.", "BoltzTraP2, band interpolation and Boltzmann transport, 2 runs (4 atoms): 7 s (7 bands, 105 irreducible k-points) and 9 s (8 bands, 256 irreducible k-points) on 4 vCPUs (AMD EPYC).", "Together these used 11 vCPU-minutes."]}}